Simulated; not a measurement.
{"formula": "Ba3Zn6Si4TeO20", "space_group": "C2/m", "property": "large polarons", "method": {"name": "r²SCAN, by Fröhlich's model and Feynman's solution of it, from the band masses, the Born charges and the vibrations at Γ", "program": "dft", "known_error": "In our tests on six simple semiconductors and halides, the electrons' coupling lay within 20% of the value that follows from measurements in five (listed by Devreese, arXiv:cond-mat/0004497) and was half of it in CuCl (whose measured phonon we took from memory), and holes, edges of d or f bands and compounds of Pb, Bi or Po weren't tested."}, "notes": ["Spin–orbit coupling is left out. Where an edge is made of the levels of Te, other than s levels, it can change that carrier's mass severalfold, and the other values change with the mass.", "Masses are in electron masses, at the polar phonons' energy from each band edge, and α is the Fröhlich coupling. The model leaves out short-range forces, which can trap a carrier whatever its α.", "Here k is in the reciprocal vectors of the cell that is given.", "The remaining notes are on the crystal's structure and ground state.", "The gap in r²SCAN is typically 20 to 30% too narrow, by our tests."], "structure": {"cell": {"a": 15.968, "b": 11.499, "c": 5.139, "beta": 107.24}, "sites": [["Ba", "2a", 0, 0, 0], ["Ba", "4i", 0.2873, 0, 0.2514], ["Zn", "4h", 0, 0.3444, 0.5], ["Zn", "8j", 0.1435, 0.2798, 0.1717], ["Si", "8j", 0.1498, 0.131, 0.6575], ["Te", "2b", 0, 0.5, 0], ["O", "4i", 0.1101, 0, 0.5346], ["O", "4i", 0.4298, 0, 0.633], ["O", "8j", 0.0707, 0.3818, 0.8931], ["O", "8j", 0.09, 0.2258, 0.4488], ["O", "8j", 0.141, 0.1362, 0.9639], ["O", "8j", 0.2493, 0.3657, 0.3406]], "relaxed_in": "r²SCAN", "starting_structure": "a calculated one from the Materials Project"}, "values": {"electron_frohlich_coupling": 2.75, "electron_polaron_binding_meV": 134, "electron_polaron_mass_m_e": 0.78, "hole_frohlich_coupling": 8.66, "hole_polaron_binding_meV": null, "hole_polaron_mass_m_e": null, "mean_longitudinal_polar_phonon_meV": 47}, "ground_state": {"method": "r²SCAN", "program": "dft", "energy_above_hull_meV_per_atom": 0, "magnetic_order": "none"}, "notes_on_the_results": {"notes": ["ε∞ is 3.20 and ε₀ is 11.7, and 1/ε∞ − 1/ε₀, as a mean over directions, is 0.227. The longitudinal polar modes that screen most lie between 16 and 126 meV. One mean stands for them only roughly.", "Electrons, at Γ: the conductivity mass is 0.44, and α uses ⟨√m⟩² = 0.44. Summed over the polar modes, α is 2.75, and with a mean phonon of 47 meV the length √(ħ/2mω) is 13.6 Å. The polaron is bound by 134 meV, and its mass is 0.78.", "Holes, at the zone-boundary point k = (0, 0, 0.5): the conductivity mass is 3.9, and α uses ⟨√m⟩² = 4.3. Summed over the polar modes, α is 8.66, and with a mean phonon of 47 meV the length √(ħ/2mω) is 4.3 Å. The polaron is bound by 508 meV, and its mass is 290. By direction and band, the masses run from about 2.7 to 8.2 or more, so one mass stands for them only roughly. The polaron's binding and mass count as no value, since so strongly coupled a carrier may well trap itself and hop, which a large polaron's model doesn't describe. Another valley at Γ, 0.11 eV further from the gap, is left out."]}, "run_times": {"this_property": ["r²SCAN DFPT Γ-point phonons, permittivity and Born charges with their ground state (34 atoms, 24 k-points, further k-points of its own for the field's response): 2.0 min on 16 vCPUs (AMD EPYC).", "r²SCAN single point with band energies, 4 runs (34 atoms, 24 k-points): from 9 s (bands at 5 k-points) to 30 s (bands at 105 k-points) on 16 vCPUs (AMD EPYC), summing to 79 s.", "Together these used 54 vCPU-minutes."]}}